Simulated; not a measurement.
{"material": "AlN with Be on 12.5% of the cation sites and Hf on 12.5% of the cation sites, stress-free", "series": ["AlN with 6 X on cation sites and 6 Hf on cation sites, in a cell of 48 formula units, stress-free: the element X changes", "AlN with 6 Be on cation sites and 6 X on cation sites, in a cell of 48 formula units, stress-free: the element X changes", "AlN with n Be on cation sites and n Hf on cation sites, in a cell of 48 formula units, stress-free: the number n changes"], "method": "Plane-wave PAW DFT in our DFT code, with static nuclei, in a neutral periodic cell of 48 formula units, Al36Be6Hf6N48. Structures were searched with the learned potential PET-MAD, which also proposed the steps, and relaxed on r²SCAN+rVV10's forces at the k-point (¼, ¼, ¼). Values in r²SCAN, PBEsol and LDA are each relaxed again in that functional, on its own lattice, and HSE06's are single points on the r²SCAN+rVV10 structures. Energies, gaps and charges are taken on four k-points that include Γ, after a search for lower electronic states, which also tries spin in the main method, and in the others if the gap is narrow. A gap is between the last filled and the first empty level there, a defect's included. The smooth cutoff is centred at 570 eV, or 510 eV in HSE06. The cell's size and c/a are free, and it keeps its hexagonal shape. The cations are in one fixed quasi-random arrangement. Coordinations are Hoppe's effective ones, with their weighted bond lengths. The dopants' and vacancies' sites aren't searched again in the reversed state, so it can differ in energy. Uniform reversal is a climbing elastic band on which the columns of atoms along c are held in step. The atoms are otherwise free. A barrier is its top over the starting state. That top wasn't tested for a second unstable direction, so a lower way may lie beside it. The polarisation is half the charge that a reversal moves along c, by Berry phases. Those phases, and the images' and the reversed state's energies, are at (¼, ¼, ¼). The steepest slope is the field along c at which the band's own path would run downhill throughout. Nothing is relaxed in a field, so it only estimates the intrinsic coercive field. Real films switch by nuclei and moving walls, at lower fields. The free path holds no atoms, and its barrier depends on the cell's size. It was searched with PET-MAD, on which its way between the saddles rests. The other methods have only the saddle that is highest in the main one.", "known_errors": ["The checks against measurements give mean differences, for r²SCAN+rVV10 unless another method is named. Our marks were set beforehand. A value's is in brackets, and changes between compositions or stresses have to be within 50% of their size, with 80% going the right way.", "The polarisation, against the remanent one of AlScN, AlBN, AlYN, AlGdN, GaScN and ZnMgO films: 7% off on 15 values (mark 10%); the changes are 37% off; 6 of 6 go the right way. This met our marks.", "The steepest slope of a uniform reversal's energy against its polarisation, in stress-free cells, against alloy films' coercive fields: 4.0 times as large on 9 values (mark 50%). This missed our marks. In clamped AlScN it's 6 times. Films switch by nuclei and moving walls.", "That slope's relative changes, against those of coercive fields: the changes are 39% off; 12 of 14 go the right way. This met our marks.", "Barriers have no measured values. Other dopants weren't checked, nor the effects of vacancies.", "VASP's r²SCAN+rVV10 differs by 1% on 6 barriers (of 228 meV per formula unit on average).", "In undoped crystals, on 24 barriers (of 409 meV per formula unit on average), the differences from the RPA are 3% for r²SCAN+rVV10, 4% for r²SCAN, 8% for PBEsol, 4% for LDA and 2% for HSE06.", "The free path is searched twice, the second time harder, and the lower sound one is kept. ", "Our DFT code warns that the Berry phases' mesh is coarse, but 2×2×4 k-points changed 7 polarisations by 0.2% at most.", "Another quasi-random arrangement of the dopants changed 12 uniform barriers by 4% on average, and 19 meV per formula unit at most."], "starting_state": {"r²SCAN+rVV10": {"a_A": 3.153, "c_A": 4.909, "c_over_a": 1.557, "mean_u": 0.3893, "least_and_most_buckling_of_a_column_A": [0.41, 0.69], "volume_per_cation_site_A3": 21.13, "by_element": {"Al": {"coordination": 4.0, "bond_A": 1.892, "bader_charge_e": 2.5}, "Hf": {"coordination": 4.0, "bond_A": 2.035, "bader_charge_e": 2.33}, "Be": {"coordination": 3.8, "bond_A": 1.825, "bader_charge_e": 1.73}, "N": {"coordination": 3.9, "bond_A": 1.898, "bader_charge_e": -2.38}}}, "gap_eV": {"r²SCAN+rVV10": 2.83, "HSE06": 3.6}}, "uniform_reversal": {"by the layered hexagonal structure": {"motion": "Each buckled layer flattens, and buckles the other way.", "barrier_meV_per_formula_unit": {"r²SCAN+rVV10": 168.1, "r²SCAN": 175.7, "PBEsol": 136.3, "LDA": 135.0, "HSE06": 165.5}, "polarisation_uC_per_cm2": {"r²SCAN+rVV10": 121.8, "r²SCAN": 121.5, "PBEsol": 120.7, "LDA": 122.4}, "steepest_slope_as_a_field_there_and_back_MV_per_cm": {"r²SCAN+rVV10": [19.8, 20.5], "r²SCAN": [20.6, 21.5], "PBEsol": [16.6, 16.8], "LDA": [16.8, 17.0]}, "reversed_state's_energy_meV_per_formula_unit": {"r²SCAN+rVV10": -3.3, "r²SCAN": -3.6, "PBEsol": -2.7, "LDA": -2.6}, "r²SCAN+rVV10": {"anions'_mean_travel_against_the_cations_A": 1.087, "effective_charge_of_an_anion_over_that_travel_e": -2.95, "images": {"charge_switched_uC_per_cm2": [0.0, 8.7, 20.2, 35.8, 57.5, 85.8, 119.0, 157.2, 187.3, 209.0, 224.4, 235.4, 243.5], "energy_meV_per_formula_unit": [0.0, 10.5, 38.6, 78.4, 122.3, 156.5, 168.1, 154.9, 119.5, 76.1, 36.1, 7.7, -3.3], "largest_force_left_eV_per_A": 0.06}}, "top": {"r²SCAN+rVV10": {"a_A": 3.306, "c_A": 4.268, "c_over_a": 1.291, "mean_u": 0.4976, "least_and_most_buckling_of_a_column_A": [-0.01, 0.05], "volume_per_cation_site_A3": 20.2, "by_element": {"Al": {"coordination": 4.4, "bond_A": 1.938, "bader_charge_e": 2.52}, "Hf": {"coordination": 4.6, "bond_A": 2.06, "bader_charge_e": 2.34}, "Be": {"coordination": 3.5, "bond_A": 1.848, "bader_charge_e": 1.74}, "N": {"coordination": 4.3, "bond_A": 1.943, "bader_charge_e": -2.4}}}, "gap_eV": {"r²SCAN+rVV10": 1.82, "HSE06": 2.59}}}}, "lowest_free_path_found": {"search": "PET-MAD relaxed 10 paths, towards 1 reversed state. The one that was kept, by its r²SCAN+rVV10 top, began as the route by the layered hexagonal structure, taken by single columns. It has 18 high summits in PET-MAD, of which r²SCAN+rVV10 refined 1.", "barrier_meV_per_formula_unit": {"r²SCAN+rVV10": 60.5, "r²SCAN": 56.4, "PBEsol": 60.2, "LDA": 63.2, "HSE06": 56.4}, "r²SCAN+rVV10": {"barrier_eV_per_cell": 2.9, "barrier_over_the_lowest_uniform_one": 0.36, "columns_at_the_top": {"under a fifth of the way": 13, "on their way": 1, "over four fifths of the way": 10}}, "top": {"r²SCAN+rVV10": {"a_A": 3.155, "c_A": 5.0, "c_over_a": 1.585, "mean_u": 0.4857, "least_and_most_buckling_of_a_column_A": [-0.74, 0.7], "volume_per_cation_site_A3": 21.55, "by_element": {"Al": {"coordination": 3.9, "bond_A": 1.886, "bader_charge_e": 2.5}, "Hf": {"coordination": 4.0, "bond_A": 2.035, "bader_charge_e": 2.34}, "Be": {"coordination": 3.7, "bond_A": 1.806, "bader_charge_e": 1.73}, "N": {"coordination": 3.8, "bond_A": 1.892, "bader_charge_e": -2.38}}}, "gap_eV": {"r²SCAN+rVV10": 2.76, "HSE06": 3.52}}}, "changes": {"from": "AlN, stress-free", "the barrier to uniform reversal by the layered hexagonal structure, in meV per formula unit": {"r²SCAN+rVV10": -58.1, "r²SCAN": -59.1, "PBEsol": -58.2, "LDA": -59.1, "HSE06": -58.1, "methods_agree_on_the_sign": "yes"}, "the barrier on the lowest free path found, in meV per formula unit": {"r²SCAN+rVV10": -34.5, "r²SCAN": -35.0, "PBEsol": -32.3, "LDA": -32.8, "HSE06": -35.6, "methods_agree_on_the_sign": "yes"}, "the polarisation that reverses by the layered hexagonal structure, in μC/cm²": {"r²SCAN+rVV10": -13.2, "r²SCAN": -13.2, "PBEsol": -13.1, "LDA": -13.6, "methods_agree_on_the_sign": "yes"}}, "r²SCAN+rVV10_structure_at_the_top_by_the_layered_hexagonal_structure": {"cell_A": [[9.918, 0.0, 0.0], [0.0, 11.452, 0.0], [0.0, 0.0, 8.536]], "fractional_positions": {"Al": "0.9984 0.0023 0.9696; 0.1669 0.2419 0.9676; 0.0031 0.1627 0.2234; 0.1678 0.4097 0.2152; 0.9969 0.9986 0.4750; 0.1687 0.2419 0.4801; 0.0036 0.1647 0.7223; 0.1678 0.4085 0.7343; 0.0009 0.4995 0.9616; 0.0016 0.6698 0.2304; 0.1714 0.9288 0.2373; 0.0016 0.4983 0.4847; 0.1664 0.7580 0.4828; 0.9991 0.6651 0.7145; 0.1722 0.9313 0.7060; 0.3302 0.1586 0.2359; 0.4989 0.4060 0.2208; 0.4996 0.2431 0.4790; 0.3376 0.4976 0.9645; 0.5026 0.7633 0.9505; 0.4943 0.9327 0.2124; 0.4943 0.7656 0.4968; 0.4959 0.9320 0.7318; 0.8326 0.2389 0.9614; 0.6668 0.1566 0.2282; 0.6629 0.9957 0.4740; 0.8339 0.2432 0.4837; 0.6675 0.1609 0.7146; 0.8319 0.4126 0.7243; 0.6614 0.4996 0.9530; 0.8315 0.7546 0.9592; 0.8329 0.9225 0.2171; 0.6647 0.4967 0.4930; 0.8355 0.7547 0.4859; 0.6615 0.6669 0.7218; 0.8299 0.9220 0.7272", "Hf": "0.1655 0.7605 0.9553; 0.4964 0.2384 0.9609; 0.3344 0.6701 0.2215; 0.3370 0.4966 0.4947; 0.8352 0.4114 0.2211; 0.6672 0.6725 0.2247", "Be": "0.3258 0.0105 0.9476; 0.3448 0.0095 0.4972; 0.3243 0.1608 0.7102; 0.5055 0.4071 0.7266; 0.3414 0.6692 0.7325; 0.6662 0.9958 0.9689", "N": "0.0004 0.0006 0.2204; 0.1633 0.2487 0.2226; 0.9992 0.1647 0.4738; 0.1584 0.4095 0.4758; 0.9975 0.0010 0.7220; 0.1698 0.2454 0.7225; 0.9989 0.1670 0.9696; 0.1664 0.4149 0.9695; 0.0115 0.5055 0.2208; 0.1580 0.7596 0.2264; 0.0005 0.6649 0.4756; 0.1637 0.9202 0.4775; 0.0001 0.4977 0.7235; 0.1705 0.7486 0.7144; 0.9896 0.6634 0.9679; 0.1693 0.9321 0.9647; 0.3309 0.0006 0.2221; 0.5030 0.2425 0.2271; 0.3336 0.1653 0.4666; 0.5108 0.4094 0.4620; 0.3322 0.0130 0.7199; 0.5029 0.2540 0.7160; 0.3220 0.1576 0.9777; 0.5014 0.4197 0.9827; 0.3328 0.4900 0.2157; 0.5009 0.7684 0.2207; 0.3345 0.6752 0.4717; 0.4919 0.9240 0.4784; 0.3386 0.4984 0.7321; 0.4940 0.7503 0.7240; 0.3437 0.6661 0.9707; 0.5053 0.9256 0.9636; 0.6669 0.9964 0.2351; 0.8335 0.2370 0.2215; 0.6694 0.1657 0.4732; 0.8340 0.4157 0.4788; 0.6680 0.9995 0.7073; 0.8347 0.2481 0.7212; 0.6768 0.1495 0.9689; 0.8316 0.4135 0.9652; 0.6576 0.4959 0.2216; 0.8444 0.7558 0.2223; 0.6639 0.6673 0.4806; 0.8346 0.9150 0.4722; 0.6621 0.4962 0.7228; 0.8323 0.7493 0.7203; 0.6658 0.6677 0.9642; 0.8301 0.9176 0.9698"}}, "run_times": ["one route's r²SCAN+rVV10 relaxations and elastic bands in our DFT code, with starts and steps from PET-MAD (96 atoms): 675 s on 8 vCPUs (AMD EPYC 9755).", "a search for paths with PET-MAD, and its r²SCAN+rVV10 saddles in our DFT code, 2 runs (96 atoms): 3,061 to 5,553 s each on 16 vCPUs (Intel Xeon 6975P-C, Intel Xeon Platinum 8259CL).", "r²SCAN+rVV10 single points in our DFT code, with a search for lower electronic states and Bader charges (96 atoms): 591 s on 8 vCPUs (AMD EPYC 9755).", "the phases, bands and saddle relaxed again in r²SCAN, in our DFT code, with steps from PET-MAD (96 atoms): 463 s on 8 vCPUs (AMD EPYC 9755).", "r²SCAN single points in our DFT code, with a search for lower electronic states (96 atoms): 290 s on 8 vCPUs (AMD EPYC 9755).", "the phases, bands and saddle relaxed again in PBEsol, in our DFT code, with steps from PET-MAD (96 atoms): 398 s on 8 vCPUs (AMD EPYC 9755).", "PBEsol single points in our DFT code, with a search for lower electronic states (96 atoms): 66 s on 8 vCPUs (AMD EPYC 9755).", "the phases, bands and saddle relaxed again in LDA, in our DFT code, with steps from PET-MAD (96 atoms): 336 s on 8 vCPUs (AMD EPYC 9755).", "LDA single points in our DFT code, with a search for lower electronic states (96 atoms): 79 s on 8 vCPUs (AMD EPYC 9755).", "HSE06 single points in our DFT code, with a search for lower electronic states (96 atoms): 36 s on one H100.", "r²SCAN+rVV10 single points in our DFT code, with a search for lower electronic states and Berry phases (96 atoms): 502 s on 8 vCPUs (AMD EPYC 9755).", "r²SCAN single points in our DFT code, with a search for lower electronic states and Berry phases (96 atoms): 400 s on 8 vCPUs (AMD EPYC 9755).", "PBEsol single points in our DFT code, with a search for lower electronic states and Berry phases (96 atoms): 126 s on 8 vCPUs (AMD EPYC 9755).", "LDA single points in our DFT code, with a search for lower electronic states and Berry phases (96 atoms): 93 s on 8 vCPUs (AMD EPYC 9755)."]}